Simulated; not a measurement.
{"formula": "PuAgCd", "space_group": "P-6m2", "property": "electric field gradients and quadrupole couplings", "method": {"name": "r²SCAN", "program": "dft", "known_error": "In our tests on 74 crystals, none a known magnet or with a U, 83 quadrupole couplings lay typically 10% from the measured ones, but small ones can be far off, and in four salts with nearly degenerate d orbitals Fe's Mössbauer splittings were mostly 1.6 to 3 times too large."}, "notes": ["The gradients are for atoms at rest. Vzz is the tensor's principal value of largest size.", "Spin–orbit coupling is left out, which can move the gradients at and beside Pu. In our tests it moved some heavy elements' by next to nothing, and Bi's in Bi₂Se₃ by over half.", "The gradients are those of the magnetic state, whose order, uneven filling of the orbitals or slight distortion can give a site a gradient or an asymmetry that the structure's symmetry forbids. Where it makes a site's atoms differ, the largest is given.", "The remaining notes are on the crystal's structure and ground state.", "A partly filled 5f shell has several states in r²SCAN, and a calculation can end in one that is up to 0.1 eV per atom above the lowest, with another gap and another ranking of the magnetic orders. In our tests, r²SCAN's volumes for metals with moments on plutonium ran from 6% too small to 10% too large.", "The ground state's moments on plutonium are the spins alone, without the orbital moments that spin–orbit coupling brings. The real moments on plutonium, and their order, may be quite different, and in many such metals they vanish.", "DFT can miss strong correlation in the 5f bands of plutonium, so the real states at the Fermi level may be quite different.", "r²SCAN can give a metal moments that are too large, or that the real one lacks, and can choose the wrong order."], "caution": "Some of these results are doubtful; see the notes after them.", "structure": {"cell": {"a": 5.084, "c": 2.997}, "sites": [["Pu", "1a", 0, 0, 0], ["Ag", "1d", "1/3", "2/3", 0.5], ["Cd", "1f", "2/3", "1/3", 0.5]], "relaxed_in": "r²SCAN", "starting_structure": "a calculated one from the Open Quantum Materials Database"}, "values": {"sites": {"Pu": {"Vzz_1e21_V_per_m2": null}, "Ag": {"Vzz_1e21_V_per_m2": 3.46, "asymmetry": 0.18, "Vzz_axis": "along c (towards a neighbouring Ag)"}, "Cd": {"Vzz_1e21_V_per_m2": 5.84, "asymmetry": 0.2}}}, "ground_state": {"method": "r²SCAN", "program": "dft", "energy_above_hull_meV_per_atom": 0, "magnetic_order": "antiferromagnetic"}, "notes_on_the_results": {"notes": ["In 10²¹ V/m², Vzz comes out as +43.3 (asymmetry 0.03) at Pu. That isn't given as a value, since the f shell may be partly filled, and this calculation can't be relied on for which of its orbitals are filled.", "By Löwdin's projections, Ag's d orbitals hold 9.79 electrons, and dxy + dx²−y² − (dxz + dyz)/2 − dz² is −0.03, with z along the axis of Vzz. These counts move charge from anions to cations, so they compare only between sites with like neighbours, and to about 0.03 electron. A positive imbalance makes Vzz more positive, but uneven p orbitals, which aren't counted, often outweigh it.", "At Cd, a coarser mesh of k-points may change the gradient by up to a quarter, or by 0.04 × 10²¹ V/m² where it is small."]}, "run_times": {"this_property": ["r²SCAN single point with electric field gradients, 2 runs (6 atoms, spin-polarised): 77 s (1,350 k-points) and 2.6 min (3,024 k-points) on 16 vCPUs (Intel Xeon).", "r²SCAN single point (6 atoms, 616 k-points, spin-polarised): 4.0 min on 4 vCPUs (Intel Xeon).", "Together these used 77 vCPU-minutes."]}}